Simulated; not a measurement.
{"formula": "Sm2Ta2O7Cl2", "space_group": "C2/m", "property": "quasiparticle band gap", "method": {"name": "G₀W₀ from r²SCAN, without phonons or spin–orbit coupling, but for the values that name the coupling", "program": "our DFT code", "known_error": "In our tests on 47 oxides of early transition metals, G₀W₀ from r²SCAN was nearly always too wide: by 0.3 eV on average against ten band gaps, and by 1.2 against 37 edges of absorption. With Ti, V or Cr that is probably partly because our basis is incomplete."}, "notes": ["The 4f electrons of Sm are held in the core, so this is the gap between the other bands, and any 4f level inside it is missed. There is no harder PAW file with that core, so every run has the usual one for Sm.", "Spin–orbit coupling on Ta can narrow the gap by tenths of an eV or more where its p or d states form a band edge, above all a degenerate one.", "Excitons absorb light below this gap: by some tens of meV in a covalent semiconductor, by up to several tenths of an eV in an oxide, and by 1 to 4 eV where molecular ions or separate groups, such as NO₂⁻ or VO₄³⁻, hold them.", "Our DFT code gives the quasiparticle levels, and our own scripts extrapolate them in plane waves and k-points and interpolate them onto a denser mesh of k-points.", "Coordinates of k are in the reciprocal axes of the conventional cell.", "The remaining notes are on the crystal's structure and ground state.", "Sm is calculated as trivalent, with its 4f electrons held in the core, so their moment and levels are left out. Its PAW file is pslibrary's, regenerated with an added f projector that was set by agreement with VASP.", "Sm's empty 4f level may really lie below the conduction band, and narrow the gap.", "The ground state's values with spin–orbit coupling are our DFT code's without it, plus the changes that VASP finds in r²SCAN, since our DFT code can't add it with our PAW files that hold 4f electrons in the core."], "values": {"band_gap_eV": 5.16, "gap_type": "indirect", "valence_top_at": "near k = (0, 0.47, 0)", "conduction_bottom_at": "zone-boundary point k = (1, 0, 0)", "least_direct_gap_eV": 5.4, "least_direct_gap_at": "Γ", "numerical_error_eV": 0.12, "quasiparticle_weight_at_valence_top": 0.76, "quasiparticle_weight_at_conduction_bottom": 0.81, "gap_between_the_same_states_in_r²SCAN_eV": 3.72, "gap_between_the_same_states_with_bare_exchange_eV": 14.0, "band_gap_with_spin_orbit_eV": 5.09, "least_direct_gap_with_spin_orbit_eV": 5.32}, "structure": {"cell": {"a": 15.309, "b": 3.902, "c": 6.87, "beta": 113.84}, "sites": [["Sm", "4i", 0.3071, 0, 0.3369], ["Ta", "4i", 0.0348, 0, 0.2994], ["O", "2a", 0, 0, 0], ["O", "4i", 0.0819, 0, 0.6547], ["O", "4i", 0.1761, 0, 0.4333], ["O", "4i", 0.4532, 0, 0.6592], ["Cl", "4i", 0.3211, 0, 0.9342]], "relaxed_in": "r²SCAN", "starting_structure": "a calculated one from the Materials Project"}, "ground_state": {"method": "r²SCAN", "program": "our DFT code", "energy_above_hull_meV_per_atom": 0, "band_gap_eV": 3.72, "band_gap_with_spin_orbit_eV": 3.65, "magnetic_order_without_4f_moments": "none"}, "notes_on_the_results": {"notes": ["In r²SCAN the valence-band top lies elsewhere, at the zone-boundary point k = (1, 0, −0.5). G₀W₀ puts the band there 0.00 eV below its own top.", "On 72 k-points, with the screening and the empty bands cut off at 100 eV, G₀W₀'s gap is an unconverged 4.80 eV. Extrapolating the mesh, from 36 and 72 points, changes that by 0.00 eV. Extrapolating the basis, by runs with harder PAW files and cutoffs of up to 260 eV on a coarser mesh, and by a remainder that is fitted to higher cutoffs in small cells, changes it by +0.36 eV. An edge lies between the mesh's points, where the correction is interpolated. The numerical error is about ±0.12 eV, mostly from interpolating between the mesh's k-points.", "The gap with spin–orbit coupling is G₀W₀'s, less the 0.07 eV that the coupling takes from the gap in VASP's r²SCAN on this structure. That is only an estimate. The least direct gap with it is estimated in the same way. The coupling can't be added in our DFT code, since our PAW files with 4f electrons in the core are only scalar-relativistic."]}, "run_times": {"this_property": ["Our DFT code, G₀W₀@r²SCAN quasiparticle energies with their ground state, 4 runs (13 atoms): from 10 s (4 k-points, 478 bands, 100 eV screening cutoff) to 41 s (4 k-points, 969 bands, 165 eV screening cutoff) on 4 vCPUs (AMD EPYC), summing to 97 s.", "Our DFT code, G₀W₀@r²SCAN quasiparticle energies with their ground state, 3 runs (13 atoms): from 21 s (36 k-points, 478 bands, 100 eV screening cutoff) to 63 s (72 k-points, 478 bands, 100 eV screening cutoff) on 16 vCPUs (AMD EPYC), summing to 1.9 min.", "Our DFT code, r²SCAN single point with band energies, 2 runs (13 atoms, 48 k-points): 9 s (bands at 15 k-points) and 10 s (bands at 16 k-points) on 4 vCPUs (AMD EPYC).", "Together these used 39 vCPU-minutes."]}}